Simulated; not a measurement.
{"formula": "YbBi2O4I", "space_group": "P4/mmm", "property": "effective masses", "method": {"name": "r²SCAN without spin–orbit coupling or phonons, as the bare bands' conductivity masses, averaged over each edge's carriers at 300 K", "program": "The DFT code and BoltzTraP2 26.3.1", "known_error": "We have no test on magnets or on bands as narrow as its electrons', whose masses depend strongly on the functional, and whose real carriers often hop as small polarons."}, "notes": ["A carrier's mass is the harmonic mean over directions.", "The distance to the next band is the least at one k-point, among the states within 0.1 eV of the edge.", "The masses are averaged over magnetic domains.", "Spin–orbit coupling on its heavy atoms can change the masses markedly.", "The moments are held in their order, which a real crystal may have lost at 300 K. Another order, even of nearly the same energy, can halve or double a heavy mass.", "Values are capped at 50 mₑ. A heavier mass is only rough, and the interpolation's noise can make it far too light.", "The remaining notes are on the crystal's structure and ground state.", "r²SCAN binds trivalent Yb too weakly, by about 0.6 eV for each Yb atom beyond its usual error, and divalent YbCl₂ by 0.4, in our tests against measurement. It also puts Yb's filled 4f levels too high, which narrows the gap of a compound of divalent Yb or closes it.", "Beside the open 4f shell of trivalent Ce, Eu or Yb, the gap in r²SCAN usually opens at the 4f levels, and was 4 to 8 times too narrow in our tests on five oxides.", "With spin–orbit coupling a gap in r²SCAN is usually too narrow, so it needn't be nearer the real one than the gap without.", "r²SCAN can choose the wrong magnetic order, or give one to a crystal that really has none."], "caution": "Some of these results are doubtful; see the notes after them.", "structure": {"cell": {"a": 3.885, "c": 9.668}, "sites": [["Yb", "1a", 0, 0, 0], ["Bi", "2h", 0.5, 0.5, 0.2532], ["O", "4i", 0, 0.5, 0.1393], ["I", "1b", 0, 0, 0.5]], "relaxed_in": "r²SCAN", "starting_structure": "a measured one from the Crystallography Open Database"}, "values": {"electron_mass_mₑ": 28, "electron_masses_by_direction_mₑ": {"in the ab plane": 23, "along c": "over 50"}, "electron_density_of_states_mass_mₑ": 13, "effective_density_of_conduction_states_at_300_K_per_cm3": 1.2e+21, "distance_to_the_next_conduction_band_of_its_spin_eV": 1.31, "hole_mass_mₑ": 0.75, "hole_masses_by_direction_mₑ": {"in the ab plane": 0.5, "along c": "over 50"}, "hole_density_of_states_mass_mₑ": 3.3, "effective_density_of_valence_states_at_300_K_per_cm3": 1.5e+20, "distance_to_the_next_valence_band_of_its_spin_eV": 0.15}, "ground_state": {"method": "r²SCAN", "program": "dft", "energy_above_hull_meV_per_atom": 0, "magnetic_order": "antiferromagnetic"}, "notes_on_the_results": {"notes": ["Electrons: 23.3 mₑ in the ab plane and 50 along c, with a harmonic mean of 28.3. Their density-of-states mass, with all bands and valleys, is 13.5 mₑ. At the edge's own wavevector, the next band of its spin lies 1.31 eV higher. Among the states within 0.1 eV of the edge, that vertical distance is no smaller.", "Holes: 0.50 mₑ in the ab plane and over 82 along c, with a harmonic mean of 0.75. Their density-of-states mass, with all bands and valleys, is 3.28 mₑ. At the edge's own wavevector, the next band of its spin lies 0.47 eV lower. Among the states within 0.1 eV of the edge, that vertical distance falls to about 0.15 eV.", "The gap of these bands, 0.51 eV, is well under HSE06's, 2.22, so their edges may be other states than the real ones, or have other shapes.", "The magnetic cell is twice as large as the crystal's primitive cell. That folds the bands, so the next band can be the same one, brought from another wavevector."]}, "run_times": {"this_property": ["r²SCAN single point with band energies, 7 runs (16 atoms, 128 k-points, spin-polarised): from 24 s (bands at 2 k-points) to 94 s (bands at 320 k-points) on 16 vCPUs (AMD EPYC), summing to 7.1 min.", "BoltzTraP2, band interpolation and Boltzmann transport (16 atoms, 12 bands, 758 irreducible k-points): 30 s on 4 vCPUs (AMD EPYC).", "Together these used 1.9 vCPU-hours."]}}